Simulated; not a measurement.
{"formula": "C11H12N4O3S", "space_group": "P-1", "property": "effective masses", "method": {"name": "r²SCAN+rVV10 without spin–orbit coupling or phonons, as the bare bands' conductivity masses, averaged over each edge's carriers at 300 K", "program": "The DFT code and BoltzTraP2 26.3.1", "known_error": "We have no test on crystals of molecules or on bands as narrow as its electrons', whose masses depend strongly on the functional, and whose real carriers often hop as small polarons."}, "notes": ["A carrier's mass is the harmonic mean over directions.", "The distance to the next band is the least at one k-point, among the states within 0.1 eV of the edge.", "Coordinates of k are in the reciprocal axes of the conventional cell.", "The remaining notes are on the crystal's structure and ground state.", "In a crystal of molecules, the gap in r²SCAN+rVV10 was typically 35 to 45% narrower than by G₀W₀ in our tests."], "structure": {"cell": {"a": 7.842, "b": 8.241, "c": 10.05, "alpha": 97.19, "beta": 91.1, "gamma": 114.49}, "sites": [["C", "2i", 0.0171, 0.4302, 0.3136], ["C", "2i", 0.0488, 0.3028, 0.3769], ["C", "2i", 0.0737, 0.8775, 0.6548], ["C", "2i", 0.1319, 0.7339, 0.2698], ["C", "2i", 0.1378, 0.6233, 0.7795], ["C", "2i", 0.1609, 0.2802, 0.9938], ["C", "2i", 0.1837, 0.4787, 0.823], ["C", "2i", 0.2232, 0.9328, 0.7522], ["C", "2i", 0.2552, 0.8055, 0.8137], ["C", "2i", 0.2846, 0.918, 0.2866], ["C", "2i", 0.3294, 0.449, 0.7283], ["H", "2i", 0.0532, 0.9786, 0.6057], ["H", "2i", 0.1287, 0.0709, 0.0942], ["H", "2i", 0.1685, 0.3459, 0.4496], ["H", "2i", 0.2283, 1.0174, 0.3146], ["H", "2i", 0.2601, 0.6508, 0.4086], ["H", "2i", 0.3216, 0.2785, 0.1541], ["H", "2i", 0.3141, 0.0749, 0.7776], ["H", "2i", 0.347, 0.9448, 0.191], ["H", "2i", 0.3745, 0.8455, 0.8866], ["H", "2i", 0.3918, 0.9343, 0.3637], ["H", "2i", 0.4435, 0.288, 0.5555], ["H", "2i", 0.4725, 0.6796, 0.5833], ["O", "2i", 0.2724, 0.3018, 0.6536], ["O", "2i", 0.4605, 0.7266, 0.5009], ["O", "2i", 0.4857, 0.5816, 0.7328], ["N", "2i", 0.014, 0.3112, 0.8172], ["N", "2i", 0.0265, 0.1922, 0.898], ["N", "2i", 0.1415, 0.6118, 0.341], ["N", "2i", 0.2105, 0.2023, 0.0854], ["S", "2i", 0.2783, 0.5167, 0.9982]], "relaxed_in": "r²SCAN+rVV10", "starting_structure": "a measured one from the Crystallography Open Database"}, "values": {"electron_mass_mₑ": 5.7, "electron_masses_by_direction_mₑ": {"at 19° from [01−1]": 2.6, "at 16° from [111]": 8.8, "at 17° from a": 39}, "electron_density_of_states_mass_mₑ": 6.5, "effective_density_of_conduction_states_at_300_K_per_cm3": 4.2e+20, "conduction_bottom_at": "zone-boundary point k = (0.5, 0, −0.5)", "distance_to_the_next_conduction_band_eV": 0.02, "hole_mass_mₑ": 2.6, "hole_masses_by_direction_mₑ": {"at 20° from [1−11]": 1.7, "at 21° from the normal to the bc plane": 3.1, "at 17° from [10−1]": 4.2}, "hole_density_of_states_mass_mₑ": 2.5, "effective_density_of_valence_states_at_300_K_per_cm3": 9.9e+19, "valence_top_at": "zone-boundary point k = (0, 0, 0.5)", "distance_to_the_next_valence_band_eV": 0.27}, "ground_state": {"method": "r²SCAN+rVV10", "program": "dft", "energy_above_hull_meV_per_atom": 202, "magnetic_order": "none"}, "notes_on_the_results": {"notes": ["The remaining notes are on the crystal's structure and ground state.", "Its volume ends 5% smaller than in the measured structure from which it began. The calculation leaves out thermal and zero-point expansion."]}, "run_times": {"this_property": ["r²SCAN+rVV10 single point with band energies, 5 runs (62 atoms, 18 k-points): from 36 s (bands at 51 k-points) to 85 s (bands at 320 k-points) on 16 vCPUs (Intel Xeon), summing to 5.2 min.", "BoltzTraP2, band interpolation and Boltzmann transport (62 atoms, 6 bands, 555 irreducible k-points): 4 s on 4 vCPUs (AMD EPYC).", "Together these used 84 vCPU-minutes."]}}